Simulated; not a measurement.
{"formula": "NaYS2", "space_group": "R-3m", "property": "refractive index and optical absorption", "method": {"name": "r²SCAN by independent particles, moved to HSE06's gap, without excitons, local fields, phonons or spin–orbit coupling", "program": "dft", "known_error": "In our tests on 54 crystals with direct gaps over 1.2 eV, it missed the refractive index measured below the gap by 3% on average, while Abbe numbers were about a quarter too high, and absorption near the edge was often only half the measured."}, "notes": ["The onsets share the error of HSE06's gap. In our tests on 150 semiconductors to which it gave 1 to 4 eV, HSE06 missed the measured gap by 0.3 eV on average, and was up to about 1 eV too narrow in ionic ones.", "Coordinates of k are in the reciprocal axes of the conventional cell.", "The remaining notes are on the crystal's structure and ground state.", "The gap in r²SCAN is typically 20 to 30% too narrow, by our tests."], "caution": "The crystal's structure or ground state is in some doubt; see the notes after the results.", "values": {"refractive_index_at_long_wavelengths": 2.19, "electronic_permittivity": 4.8, "refractive_index_at_589_nm": 2.29, "refractive_index_at_589_nm_by_polarisation": {"across c": 2.33, "along c": 2.2}, "birefringence_at_long_wavelengths": 0.102, "birefringence_at_589_nm": 0.125, "abbe_number": 16, "onset_of_direct_absorption_at_1_per_μm_eV": 4.17, "onset_above_band_gap_eV": 0.91, "onset_of_direct_absorption_at_10_per_μm_eV": 4.2, "direct_absorption_at_589_nm_per_μm": 0, "efficiency_of_an_ideal_solar_cell_0.5_μm_thick_by_direct_absorption_percent": 0.0}, "structure": {"cell": {"a": 3.976, "c": 19.862}, "sites": [["Na", "3a", 0, 0, 0], ["Y", "3b", 0, 0, 0.5], ["S", "6c", 0, 0, 0.2428]], "relaxed_in": "r²SCAN", "starting_structure": "a measured one from the Crystallography Open Database"}, "measured": ["The measured optical gap is 4.01 eV, at room temperature, from photoluminescence excitation spectra, on an Eu-doped single crystal, taken here to be of the form with space group R-3m (Jarý et al., Materials, 2015).", "A measured optical gap includes the effect of vibrations, which usually narrow it, by as much as 1 eV in the widest gaps. The exciton's binding lowers it too, and only some calculations include that. It can lie above a calculated one where the gap is indirect or forbidden, or where it is read from a Tauc plot, which depends on the kind of transition that is assumed."], "ground_state": {"method": "r²SCAN", "program": "dft", "energy_above_hull_meV_per_atom": 0, "magnetic_order": "none"}, "notes_on_the_results": {"notes": ["Every transition is moved up by 0.63 eV, which makes the least direct gap 4.17 eV, as in HSE06. The band gap in HSE06 is 3.27 eV, and without phonons nothing is absorbed between the two.", "The transition across r²SCAN's least direct gap, at the zone-boundary point k = (0, 0.5, 1), is allowed: its Kane energy 2|p|²/m is 4.22 eV, as a mean over polarisations (4.4 across c and 3.8 along c). That is summed over the 2 transitions within about 0.03 eV of the lowest.", "Up to 11 eV, the mean ε₂, smoothed, has peaks of 9.1 at 4.7 eV and 9.3 at 7.2 eV.", "The remaining notes are on the crystal's structure and ground state.", "Learned potentials relaxed some other structures of this formula and put them higher, and DFT didn't calculate them, so one may still be lower."]}, "run_times": {"this_property": ["HSE06 single point with band energies (4 atoms, 108 k-points, bands at 3 k-points): 5 s on 16 vCPUs (AMD EPYC).", "r²SCAN single point with independent-particle optics, 2 runs (4 atoms, 196 k-points): 4 s (1 k-point for the optics, 15 empty bands) and 16 s (23 empty bands) on 4 vCPUs (AMD EPYC).", "Together these used 2.7 vCPU-minutes."]}}